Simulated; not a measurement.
{"formula": "KIn(SeO4)2", "space_group": "R-3", "property": "refractive index and optical absorption", "method": {"name": "r²SCAN by independent particles, moved to HSE06's gap, without excitons, local fields, phonons or spin–orbit coupling", "program": "dft", "known_error": "In our tests on 54 crystals with direct gaps over 1.2 eV, it missed the refractive index measured below the gap by 3% on average, while Abbe numbers were about a quarter too high, and absorption near the edge was often only half the measured."}, "notes": ["The remaining notes are on the crystal's structure and ground state.", "The gap in r²SCAN is typically 20 to 30% too narrow, by our tests."], "values": {"refractive_index_at_long_wavelengths": 1.7, "electronic_permittivity": 2.9, "refractive_index_at_589_nm": 1.72, "refractive_index_at_589_nm_by_polarisation": {"across c": 1.72, "along c": 1.73}, "birefringence_at_long_wavelengths": 0.01, "birefringence_at_589_nm": 0.01, "abbe_number": 47, "onset_of_direct_absorption_at_1_per_μm_eV": 5.66, "onset_above_band_gap_eV": 0.74, "onset_of_direct_absorption_at_10_per_μm_eV": 6.17, "direct_absorption_at_589_nm_per_μm": 0, "efficiency_of_an_ideal_solar_cell_0.5_μm_thick_by_direct_absorption_percent": 0.0}, "structure": {"cell": {"a": 5.069, "c": 24.292}, "sites": [["K", "3a", 0, 0, 0], ["In", "3b", 0, 0, 0.5], ["Se", "6c", 0, 0, 0.2425], ["O", "6c", 0, 0, 0.3089], ["O", "18f", 0.0086, 0.3125, 0.2197]], "relaxed_in": "r²SCAN", "starting_structure": "a calculated one from the Alexandria database"}, "ground_state": {"method": "r²SCAN", "program": "dft", "energy_above_hull_meV_per_atom": 0, "magnetic_order": "none"}, "notes_on_the_results": {"notes": ["Every transition is moved up by 1.25 eV, which makes the least direct gap 5.08 eV, as in HSE06. The band gap in HSE06 is 4.92 eV, and without phonons nothing is absorbed between the two.", "The transition across r²SCAN's least direct gap, at Γ, is weak: its Kane energy 2|p|²/m is 0.03 eV, as a mean over polarisations (0.05 across c and 0.00 along c). That is summed over the 2 transitions within about 0.03 eV of the lowest. The first transition at that point whose mean Kane energy is 1 eV or more lies 0.76 eV higher.", "Direct absorption that is under 1 per μm, but can still matter in a thick piece, begins at the least direct gap of 5.08 eV.", "Some polarisation reaches 1 per μm at 5.63 eV, and at 5.79 eV all of them do, a spread of 0.16 eV. By axis, it is first reached at 5.63 eV across c and 5.79 eV along c. In between, the strongest absorption falls back to 1.5 per μm, at 5.78 eV.", "Up to 12 eV, the mean ε₂, smoothed by 0.1 eV, has peaks of 2.4 at 7.3 eV, 2.6 at 8.2 eV, 3.6 at 10.3 eV and 3.4 at 11.8 eV.", "The onsets share the error of HSE06's gap. In our tests on crystals other than halides to which it gave 4 to 6 eV, HSE06 missed 14 measured band gaps by 0.4 eV on average, nearly always too narrow, and 28 edges of absorption by as much, either way."]}, "run_times": {"this_property": ["HSE06 single point with band energies (12 atoms, 32 k-points, bands at 1 k-point): 12 s on 16 vCPUs (Intel Xeon).", "r²SCAN single point with independent-particle optics (12 atoms, 108 k-points, 90 bands, k·p interpolation between the k-points): 44 s on 4 vCPUs (Intel Xeon).", "r²SCAN single point with independent-particle optics (12 atoms, 108 k-points, 1 k-point for the optics, 22 empty bands): 13 s on 4 vCPUs (Intel Xeon).", "Together these used 7.0 vCPU-minutes."]}}